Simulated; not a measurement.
{"formula": "Sr6CaHf(BO3)6", "space_group": "R-3", "property": "phonon spectrum", "method": {"name": "harmonic phonons by finite displacements in r²SCAN", "program": "The DFT code for the forces and phonopy 4.13 for the interpolation, with our own scripts for the force constants and sums", "known_error": "In our tests of r²SCAN on insulators without moments, the highest optical frequency at Γ, without any longitudinal shift, was typically 1.3% from the measured one (91 crystals) and the entropy at 298 K 1.2% (62), with nine in ten within about 6 and 4%, but one soft polar mode was 30% too low."}, "notes": ["The force constants are from frozen waves at 4 distinct wavevectors, on a superlattice that is at least 15 Å across.", "The LO–TO splitting is from Born charges and ε∞ found by perturbation theory with r²SCAN.", "The optical frequencies at Γ are without the shift of the longitudinal modes.", "The sums over the modes are given whether or not the crystal survives to each temperature, and leave out anharmonicity and thermal expansion.", "An instability between the calculated wavevectors could be missed, as could a weak one to a uniform strain.", "The Debye temperature is that of a Debye spectrum with the same mean frequency, and can lie far from the usual one, which rests on the sound waves.", "The dispersion's lines are in the reciprocal axes of the conventional cell, and run from Γ up to the wave that doubles the primitive cell. A point with * is interpolated, which is least sure for the lowest branches, and can make a real mode imaginary. At ζ = 0 the longitudinal modes have their shift for that direction. Only the lowest and the highest modes are listed, and … stands for the rest.", "Wavevectors q are in the reciprocal axes of the conventional cell. After ≡ comes the shortest equivalent one.", "The values leave out spin–orbit coupling.", "The remaining notes are on the crystal's structure and ground state.", "The gap in r²SCAN is typically 20 to 30% too narrow, by our tests."], "structure": {"cell": {"a": 12.291, "c": 9.325}, "sites": [["Sr", "18f", 0.0362, 0.4666, 0.3128], ["Ca", "3a", 0, 0, 0], ["Hf", "3b", 0, 0, 0.5], ["B", "18f", 0.0597, 0.1961, 0.2376], ["O", "18f", 0.0068, 0.2641, 0.1906], ["O", "18f", 0.0345, 0.8669, 0.1538], ["O", "18f", 0.0437, 0.1587, 0.3825]], "relaxed_in": "r²SCAN", "starting_structure": "a calculated one from the Materials Cloud three-dimensional crystals database, as copied in the data set Massive Atomic Diversity"}, "values": {"has_imaginary_modes": false, "highest_frequency_cm-1": 1379, "optical_frequencies_at_gamma_cm-1": [83, 84, 86, 86, 97, 97, 98, 108, 115, 115, 129, 129, 133, 134, 134, 137, 147, 158, 158, 170, 170, 174, 176, 176, 178, 184, 184, 196, 197, 197, 203, 212, 212, 232, 232, 233, 235, 235, 247, 261, 265, 268, 268, 269, 269, 294, 294, 305, 305, 324, 336, 336, 340, 342, 342, 356, 375, 575, 576, 576, 576, 576, 580, 615, 628, 628, 630, 630, 639, 737, 737, 744, 755, 755, 760, 928, 937, 937, 942, 942, 965, 1162, 1169, 1169, 1202, 1202, 1278, 1320, 1320, 1333, 1336, 1336, 1350], "highest_longitudinal_frequency_at_gamma_cm-1": 1379, "frequencies_at_zone_boundary_cm-1": {"q = (1/2, 0, 1/2)": [55, 66, 71, 76, 76, 85, 92, 92, 101, 101, 103, 114, 117, 123, 126, 130, 132, 137, 137, 143, 148, 157, 160, 164, 172, 172, 174, 181, 192, 192, 195, 197, 202, 214, 217, 220, 224, 230, 230, 238, 238, 243, 243, 266, 272, 277, 278, 294, 295, 300, 302, 316, 319, 329, 338, 349, 352, 356, 360, 400, 570, 575, 577, 578, 579, 583, 616, 626, 627, 629, 631, 646, 736, 741, 746, 755, 758, 758, 931, 937, 940, 941, 942, 965, 1174, 1176, 1192, 1195, 1209, 1283, 1316, 1332, 1339, 1343, 1348, 1365], "q = (0, 0, 3/2) ≡ (0, 1, 1/2)": [57, 57, 73, 73, 79, 80, 88, 88, 95, 102, 102, 121, 121, 121, 125, 131, 131, 139, 139, 141, 146, 158, 158, 160, 160, 166, 181, 185, 192, 192, 196, 204, 204, 213, 213, 222, 226, 226, 232, 237, 237, 247, 257, 258, 258, 274, 274, 295, 295, 314, 317, 319, 319, 326, 336, 336, 350, 350, 370, 392, 576, 576, 578, 578, 580, 589, 623, 623, 624, 626, 626, 651, 737, 737, 747, 759, 759, 759, 930, 939, 939, 942, 942, 965, 1176, 1182, 1182, 1183, 1183, 1286, 1320, 1321, 1321, 1347, 1372, 1372], "q = (0, 1/2, 1) ≡ (1/2, 1/2, 0)": [63, 72, 73, 76, 77, 83, 85, 95, 96, 97, 103, 109, 117, 122, 126, 128, 133, 138, 141, 144, 149, 154, 155, 164, 168, 173, 177, 180, 182, 184, 196, 200, 201, 211, 220, 222, 227, 231, 232, 234, 241, 257, 260, 265, 270, 272, 283, 284, 300, 302, 302, 305, 316, 325, 342, 342, 351, 360, 372, 393, 572, 574, 577, 578, 580, 586, 621, 624, 626, 629, 629, 646, 736, 740, 747, 756, 758, 762, 930, 938, 939, 942, 942, 964, 1168, 1173, 1180, 1184, 1193, 1297, 1320, 1322, 1323, 1348, 1364, 1373]}, "dispersion_cm-1": {"(ζ, 0, 0)": {"ζ = 0": [0, 0, 0, 83, 84, 86, 90, 97, 97, 98, 108, 115, 122, 129, 129, 133, 134, 135, 137, "…", 1320, 1333, 1336, 1336, 1350, 1379], "ζ = 3/4*": [61, 71, 76, 77, 82, 85, 89, 91, 94, 100, 102, 107, 114, 122, 126, "…", 1322, 1323, 1350, 1364, 1372], "ζ = 3/2": [63, 72, 73, 76, 77, 83, 85, 95, 96, 97, 103, 109, 117, 122, 126, "…", 1322, 1323, 1348, 1364, 1373]}, "(ζ, ζ, 0)": {"ζ = 0": [0, 0, 0, 83, 84, 86, 90, 97, 97, 98, 108, 115, 122, 129, 129, 133, 134, 135, 137, "…", 1320, 1333, 1336, 1336, 1350, 1379], "ζ = 1/3*": [49, 54, 73, 79, 83, 86, 89, 91, 96, 99, 105, 111, 116, 122, 124, "…", 1325, 1327, 1345, 1361, 1375], "ζ = 1/2": [63, 72, 73, 76, 77, 83, 85, 95, 96, 97, 103, 109, 117, 122, 126, "…", 1322, 1323, 1348, 1364, 1373]}, "(0, 0, ζ)": {"ζ = 0": [0, 0, 0, 84, 84, 86, 86, 97, 97, 98, 115, 115, 126, 129, 129, 134, 134, 134, 137, 147, 158, 158, 170, 170, "…", 1289, 1320, 1320, 1333, 1336, 1336, 1352], "ζ = 3/4*": [72, 72, 78, 78, 78, 82, 88, 88, 88, 100, 100, 104, 123, 123, 127, 134, 135, 135, 143, 149, 149, 156, 156, "…", 1308, 1319, 1319, 1320, 1355, 1360, 1360], "ζ = 3/2": [57, 57, 73, 73, 79, 80, 88, 88, 95, 102, 102, 121, 121, 121, 125, 131, 131, 139, 139, 141, 146, 158, 158, "…", 1286, 1320, 1321, 1321, 1347, 1372, 1372]}}, "density_of_states": {"bin_width_cm-1": 100, "percent_of_modes": [10, 23, 19, 11, 0, 6, 6, 6, 0, 6, 0, 5, 1, 6]}, "mean_frequency_cm-1": 466, "mean_frequency_by_element_cm-1": {"Sr": 131, "Ca": 225, "Hf": 166, "B": 896, "O": 464}, "debye_temperature_of_the_mean_frequency_K": 894, "widest_gap_cm-1": 196, "branch_groups": [{"branches": 59, "range_cm-1": [0, 376], "kinetic_energy_percent": {"O": 54, "Sr": 30}}, {"branches": 1, "range_cm-1": [391, 412], "kinetic_energy_percent": {"O": 82, "B": 12}}, {"branches": 6, "range_cm-1": [570, 589], "kinetic_energy_percent": {"O": 92}}, {"branches": 5, "range_cm-1": [615, 633], "kinetic_energy_percent": {"O": 88, "B": 11}}, {"branches": 1, "range_cm-1": [639, 651], "kinetic_energy_percent": {"O": 84, "B": 15}}, {"branches": 6, "range_cm-1": [736, 762], "kinetic_energy_percent": {"B": 77, "O": 23}}, {"branches": 5, "range_cm-1": [928, 943], "kinetic_energy_percent": {"O": 98}}, {"branches": 1, "range_cm-1": [964, 966], "kinetic_energy_percent": {"O": 100}}, {"branches": 6, "range_cm-1": [1162, 1309], "kinetic_energy_percent": {"B": 72, "O": 28}}, {"branches": 6, "range_cm-1": [1316, 1379], "kinetic_energy_percent": {"B": 73, "O": 27}}], "zero_point_energy_meV_per_atom": 86.6, "vibrational_free_energy_meV_per_atom": {"50 K": 86, "100 K": 85, "200 K": 75, "298 K": 58, "600 K": -26, "1000 K": -190}, "vibrational_entropy_J_per_K_mol_atoms": {"50 K": 1.5, "100 K": 5.6, "200 K": 13.4, "298 K": 19.6, "600 K": 33.2, "1000 K": 44.8}, "isochoric_heat_capacity_J_per_K_mol_atoms": {"50 K": 3.4, "100 K": 8.5, "200 K": 14.0, "298 K": 17.0, "600 K": 21.6, "1000 K": 23.5}, "isochoric_specific_heat_at_298_K_J_per_g_K": 0.497, "mean_on_site_force_constant_N_per_m": {"Sr": 111, "Ca": 137, "Hf": 435, "B": 618, "O": 302}, "rms_displacement_along_one_axis_at_298_K_Å": {"Sr": 0.091, "Ca": 0.083, "Hf": 0.067, "B": 0.081, "O": 0.099}, "rms_displacement_along_one_axis_at_0_K_Å": {"Sr": 0.042, "Ca": 0.047, "Hf": 0.029, "B": 0.053, "O": 0.061}, "rms_displacement_by_axis_at_298_K_Å": {"Sr": {"c": 0.089, "perpendicular to c": 0.092}, "Ca": {"c": 0.08, "perpendicular to c": 0.084}, "Hf": {"c": 0.062, "perpendicular to c": 0.069}, "B": {"c": 0.08, "perpendicular to c": 0.082}, "O": {"c": 0.093, "perpendicular to c": 0.102}}}, "ground_state": {"method": "r²SCAN", "program": "dft", "energy_above_hull_meV_per_atom": 0, "magnetic_order": "none"}, "notes_on_the_results": {"notes": ["The zone's boundary is listed only where a wave doubles the cell. The softest mode there has 54% of its kinetic energy on Sr, 25% on Hf and 18% on O. Sr moves furthest."]}, "run_times": {"this_property": ["r²SCAN single point (32 atoms, 32 k-points): 26 s on 4 vCPUs (AMD EPYC).", "r²SCAN single point, 149 runs: from 13 s (32 atoms, 32 k-points) to 46 s (64 atoms, 16 k-points) on 16 vCPUs (AMD EPYC), summing to 64 min.", "r²SCAN DFPT permittivity and Born charges with their ground state (32 atoms, 3×3×3 k-mesh, further k-points of its own for the field's response): 21 s on 16 vCPUs (AMD EPYC).", "phonopy, phonon spectrum and thermal properties from given force constants (32 atoms): 11 s on 4 vCPUs (AMD EPYC).", "phonopy, phonon density of states from given force constants (32 atoms): 5 s on 4 vCPUs (AMD EPYC).", "phonopy, phonon dispersion from given force constants (32 atoms): 3 s on 4 vCPUs (AMD EPYC).", "Together these used 17 vCPU-hours."]}}